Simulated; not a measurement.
{"formula": "Ni", "space_group": "Fm-3m", "property": "relaxed structure and formation energy", "method": {"name": "r²SCAN", "program": "dft", "known_error": "On elements in our tests, it missed measured volumes by 1.5% on average."}, "notes": ["A learned potential took the relaxation's first steps, and DFT finished it. No distortion of lower symmetry was looked for, except any that an order of spins or orbitals brings, so the crystal may be unstable against one.", "The hull is built from a list of measured and predicted phases of these elements, in the same method. Most of those were relaxed by a learned potential and then loosely by DFT, which in a few left the potential's cell as it was.", "In our tests the cohesive energies of 22 transition metals missed by 0.4 eV per atom on average, and a compound carries its elements' errors in proportion.", "The states at the Fermi level are averaged over about 0.1 eV.", "r²SCAN can give a metal moments that are too large, or that the real one lacks, and can choose the wrong order."], "structure": {"cell": {"a": 3.478}, "sites": [["Ni", "4a", 0, 0, 0]], "relaxed_in": "r²SCAN", "before_relaxation": {"source": "a measured one from the Crystallography Open Database", "space_group": "Fm-3m", "cell": {"a": 3.524}, "sites": [["Ni", "4a", 0, 0, 0]]}}, "values": {"formation_energy_eV_per_atom": 0.0, "energy_above_hull_meV_per_atom": 0, "cohesive_energy_eV_per_atom": 4.65, "band_gap_eV": 0.0, "states_at_fermi_level_per_eV_per_atom": 1.18, "unenhanced_sommerfeld_coefficient_mJ_per_K2_per_mol_of_atoms": 2.78, "density_g_per_cm3": 9.26, "volume_Å3_per_atom": 10.52, "magnetic_order": "ferromagnetic", "kind_of_order_is_decided_in_this_method": true, "net_moment_μB_per_formula_unit": 0.74, "dimensions_of_bonding": 3, "is_polar": false, "nearest_neighbours_Å": {"Ni–Ni": 2.46}, "neighbours": {"Ni": "12 Ni at 2.46 Å [cuboctahedron]"}}, "measured": ["Measured at 293 K: a = 3.524 Å (Suh et al., Journal of Materials Science, 1988; COD 9013024). The relaxed volume is 3.9% smaller.", "The measured cohesive energy is 4.48 eV per atom, with the zero-point energy taken out (quoted by Jana and Śmiga, arXiv:2611.38481, 2026).", "The measured magnetic order is ferromagnetic (quoted by Roman et al., arXiv:0905.0152, 2009).", "The measured net moment is 0.616 μB per formula unit, extrapolated to 0 K (quoted by Jones et al., arXiv:2203.11238, 2022).", "The measured Curie temperature is about 631 K, by ac calorimetry, on a single crystal (Connelly et al., Physical Review B, 1971).", "The measured positron lifetime in the perfect crystal is 106 ps, at room temperature, on an annealed foil (Cao et al., Journal of Nuclear Materials, 2011).", "The measured positron lifetime in a vacancy of Ni is 174 ps, the mean lifetime after electron irradiation, at room temperature, on a foil (Cao et al., Journal of Nuclear Materials, 2011).", "The measured bulk modulus is 187.6 GPa, extrapolated to 0 K (quoted by Li et al., arXiv:2102.01972, 2021).", "The measured isotropic shear modulus is 85.8 GPa (quoted by Burakovsky et al., arXiv:cond-mat/0004011, 2000). In a magnet, the spins and their domains can soften a measured modulus.", "The measured isotropic Young's modulus is 218 GPa, in a saturating magnetic field (assessed by Ledbetter and Reed, Journal of Physical and Chemical Reference Data, 1973). In a magnet, the spins and their domains can soften a measured modulus.", "The measured isotropic Poisson's ratio is 0.31, from Young's and shear moduli (quoted by Ledbetter and Reed, Journal of Physical and Chemical Reference Data, 1973).", "The measured hardness is 0.626 GPa, a Vickers hardness (quoted by Temesi et al., Materials, 2024).", "The measured longitudinal speed of sound is 5.79 km/s (quoted by Marsh, LASL Shock Hugoniot Data, 1980).", "The measured transverse speed of sound is 3.13 km/s (quoted by Marsh, LASL Shock Hugoniot Data, 1980).", "The measured Debye temperature is 472 K, from the elastic constants, on a single crystal (assessed by Ledbetter and Reed, Journal of Physical and Chemical Reference Data, 1973).", "The measured melting point is 1728 K (quoted by Naplekov and Yanovsky, arXiv:2508.06308, 2025).", "The measured heat capacity is 26.1 J/(K·mol of atoms), at 298.15 K (quoted by the CRC Handbook of Chemistry and Physics, 2000).", "The measured standard entropy is 29.9 J/(K·mol of atoms), at 298.15 K (quoted by the CRC Handbook of Chemistry and Physics, 2000).", "The measured linear thermal expansion is 13 × 10⁻⁶/K, at 300 K (quoted by Murzaev et al., Materials, 2023).", "The measured Grüneisen parameter is 1.9, from expansion, compressibility and heat capacity (assessed by Murali et al., arXiv:1504.03537, 2015).", "The measured resistivity is 7.04 μΩ cm, at 295 K (quoted by Milosevic et al., IEEE Transactions on Electron Devices, 2019).", "The measured Sommerfeld coefficient is 7.04 mJ/K² per mole of formula units, from the low-temperature heat capacity (quoted on the web site physics.rutgers.edu).", "The measured work function is 5.15 ± 0.1 eV, at room temperature, by photoelectric yield, on a polycrystalline film (Eastman, Physical Review B, 1970).", "The measured work function is 5.22 eV, of the clean (100) face, by photoelectric measurement, on a single crystal (Farnsworth and Madden, Journal of Applied Physics, 1961).", "The measured work function is 5.36 eV, on the (111) face, on a single crystal (quoted by Tran et al., arXiv:1902.07811, 2019).", "The measured heat of fusion is 17.6 kJ per mole of atoms (quoted by KnowledgeDoor's Elements Handbook).", "The measured formation enthalpy of a vacancy is 1.8 eV, by positron annihilation (quoted by Nandi and Valsakumar, arXiv:1109.3028, 2011).", "The measured anomalous Hall conductivity is about 1100 S/cm, in size, the intrinsic part, magnetised along [001], at 5 K, by Hall measurements at varied thickness, on films of 6 to 30 nm (Ye et al., arXiv:1105.5664, 2011).", "The measured binding energy of the core level of its Ni atoms is 852.65 ± 0.2 eV, for the 2p3/2 line, counted from the Fermi level (quoted by Hsu et al., ONR Technical Report No. 13, 1988).", "The measured activation energy for migration of its Ni atoms is 1.1 eV, for migration of a single vacancy, by positron annihilation and tracer self-diffusion (Smedskjaer et al., 1982).", "The measured elastic constants are C₁₁ = 261.2 GPa, C₁₂ = 150.8 GPa and C₄₄ = 131.7 GPa, extrapolated to 0 K (quoted by Li et al., arXiv:2102.01972, 2021). In a magnet, the spins and their domains can soften a measured modulus.", "Zero-point motion, which a calculated cohesive energy leaves out, lowers the real one.", "A real order can be non-collinear, or repeat over a longer distance than any of the few arrangements that are calculated.", "A measured moment includes the orbital part, which a calculation without spin–orbit coupling leaves out.", "Measured: Sommerfeld coefficient 7.1 mJ/(K²·mol of atoms) (critically evaluated literature value).", "Measured: Sommerfeld coefficient 7.02 mJ/(K²·mol of atoms) (low temperature, low-temperature heat capacity).", "Measured: Sommerfeld coefficient 7.28 mJ/(K²·mol of atoms) (low temperature).", "Measured: band gap 0 eV (a metal, no gap).", "Measured: cohesive energy 102.8 kcal/mol, or 4.458 eV per atom (298 K).", "Measured: cohesive energy 103 kcal/mol (heat of atomisation).", "Measured: cohesive energy 4.46 eV per atom (heat of atomization).", "Measured: density 8.902 g/cm³ (99.95% pure).", "Measured: density 8.91 g/cm³ (fcc, 298 K).", "Measured: density 8.9 g/cm³ (fcc, 298 K).", "Measured: saturation moment per atom 0.61 μB (fcc, 298 K).", "Measured: saturation moment per atom 0.606 μB (extrapolated to 0 K).", "Measured: saturation moment per atom 0.616 μB (fcc, ground state, T = 0).", "Measured: volume 10.94 Å³/atom (diffraction)."], "notes_on_the_results": {"notes": ["The formation energy is relative to ferromagnetic fcc Ni.", "Only estimates put some other structures of this formula higher, so one may still be lower. They rest partly on a stored DFT result in the DFT code's r²SCAN, and partly on a structure that a learned potential relaxed, and DFT didn't. The nearest are in space groups P6_3/mmc and Im-3m, and are estimated to lie about 45 and 120 meV per atom higher.", "The relaxed crystal is itself among the listed phases, one from the Materials Project, and the Materials Project or the COD lists a sample in its space group."]}, "run_times": {"relaxation_and_ground_state": ["r²SCAN single point, 11 runs: from 1 s (1 atom, 9×9×9 k-mesh, spin-polarised) to 16 s (4 atoms, 1,728 k-points, spin-polarised, light settings) on 4 vCPUs (Intel Xeon), summing to 59 s.", "r²SCAN relaxation, 3 runs (spin-polarised): from 15 s (1 atom, 27×27×27 k-mesh, 4 steps) to 24 s (2 atoms, 4,000 k-points, 5 steps) on 4 vCPUs (Intel Xeon), summing to 55 s.", "r²SCAN relaxation (2 atoms, 10,976 k-points, spin-polarised, 5 steps): 27 s on 16 vCPUs (Intel Xeon).", "r²SCAN single point with band energies (1 atom, 27×27×27 k-mesh, bands at 572 k-points, spin-polarised): 10 s on 4 vCPUs (Intel Xeon).", "Together these used 15 vCPU-minutes."]}}